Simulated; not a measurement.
{"formula": "BaIn2F8", "space_group": "C2/m", "property": "elastic stiffness", "method": {"name": "r²SCAN, from the stresses under strains of about 1% with the atoms relaxed, at 0 K", "program": "dft", "known_error": "In our tests of r²SCAN on semiconductors and insulators without moments, the bulk modulus was typically 6% from the measured one (167 crystals), and the shear modulus 4%, mostly too high (57)."}, "notes": ["The constants are the independent ones, in Voigt's notation, with x along a and y in the plane of a and b.", "The first three moduli are a polycrystal's, as Hill's means of Reuss's and Voigt's bounds, and they give the sound speeds and the Debye temperature. The hydrostatic bulk modulus is a single crystal's, in the limit of zero pressure. The minimum conductivity is Cahill's estimate of what vibrations alone would carry in the same solid fully disordered, at high temperature, and isn't the crystal's.", "An elastically stable crystal can still have unstable vibrations.", "The remaining notes are on the crystal's structure and ground state.", "The gap of a halide in r²SCAN is typically 25 to 35% too narrow, by our tests."], "caution": "Some of these results are doubtful; see the notes after them.", "values": {"bulk_modulus_GPa": 106, "shear_modulus_GPa": 37.2, "young_modulus_GPa": 99.9, "poisson_ratio": 0.34, "elastically_stable": true, "elastic_constants_GPa": {"C11": 204, "C12": 67.5, "C13": 67.1, "C22": 181, "C23": 74.4, "C33": 164, "C44": 41.7, "C55": 52.9, "C66": 13.4, "C15": -2.4, "C25": -19.9, "C35": -15.1, "C46": -7.4}, "density_g_per_cm3": 6.07, "hydrostatic_bulk_modulus_GPa": 104, "bulk_modulus_bounds_GPa": [104, 108], "shear_modulus_bounds_GPa": [30.1, 44.3], "universal_anisotropy_index": 2.4, "bulk_over_shear_modulus": 2.84, "young_moduli_along_x_y_z_GPa": [166, 136, 124], "linear_compressibilities_along_x_y_z_per_TPa": [2.61, 3.27, 3.76], "longitudinal_sound_speed_km_per_s": 5.06, "transverse_sound_speed_km_per_s": 2.48, "mean_sound_speed_km_per_s": 2.78, "debye_temperature_K": 353, "minimum_lattice_thermal_conductivity_W_per_m_K": 1.0}, "structure": {"cell": {"a": 6.734, "b": 10.263, "c": 4.159, "beta": 98.75}, "sites": [["Ba", "2a", 0, 0, 0], ["In", "4h", 0, 0.3256, 0.5], ["F", "4g", 0, 0.2648, 0], ["F", "4i", 0.3978, 0, 0.2272], ["F", "8j", 0.1882, 0.1415, 0.5608]], "relaxed_in": "r²SCAN", "starting_structure": "a calculated one, made by putting other elements into a structure from the Materials Project or the Crystallography Open Database and relaxing it with the learned potential PET-OMat"}, "ground_state": {"method": "r²SCAN", "program": "dft", "energy_above_hull_meV_per_atom": 0, "magnetic_order": "none"}, "notes_on_the_results": {"notes": ["The crystal is so anisotropic that its polycrystal's shear modulus, and what follows from that, is only a rough guide."]}, "run_times": {"this_property": ["r²SCAN relaxation in a fixed cell for the elastic constants, 9 runs (11 atoms, 144 k-points): from 9 s (4 steps) to 35 s (5 steps) on 4 vCPUs, summing to 3.3 min."]}}